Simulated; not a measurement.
{"formula": "FrMnCl3", "space_group": "P6_3/mmc", "property": "magnetic ground state among collinear orders", "method": {"name": "r²SCAN+U+rVV10 (U = 1.7 eV on Mn)", "program": "dft", "known_error": "On oxides and halides with a U in our tests, it told rightly whether a magnet has a net moment or is an antiferromagnet in 158 of 184, missed measured ordered moments by 0.3 μB on average, and gave an order to 10 of 11 that really have none."}, "notes": ["The moments are spins alone, and a site's is that within a sphere whose radius is about 0.4 of its atom's shortest bond.", "The values with spin–orbit coupling rest on a further run, with no atom moved and the spins started along c. All the others leave it out.", "Nearly all the compounds of Fr from which the hull is built are copies of like elements' compounds, so a missing competing phase is likelier than usual.", "In our tests on five chlorides and bromides, the gap in r²SCAN with a U was up to 1.5 eV too narrow."], "caution": "Some of these results are doubtful; see the notes after them.", "values": {"magnetic_order": "antiferromagnetic", "kind_of_order_is_decided_in_this_method": true, "net_moment_μB_per_formula_unit": 0.0, "site_moments_μB": {"Mn": [4.47, -4.47]}, "with_spin_orbit": {"sizes_of_spin_moments_μB": {"Mn": 4.47}}, "without_it_on_the_same_k_points": {"sizes_of_spin_moments_μB": {"Mn": 4.47}}, "list_of_orders": [{"order": "spins opposed in all of the Mn–Mn pairs at 3.11 Å and 2/3 at 7.31 Å", "energy_meV_per_magnetic_atom": -28}, {"order": "the ground state's order (spins opposed in all of the Mn–Mn pairs at 3.11 Å and none at 7.31 Å)", "energy_meV_per_magnetic_atom": -28}, {"order": "spins opposed in half of the Mn–Mn pairs at 3.11 Å and 2/3 at 7.31 Å", "energy_meV_per_magnetic_atom": -14.4}, {"order": "spins opposed in half of the Mn–Mn pairs at 3.11 Å and none at 7.31 Å", "energy_meV_per_magnetic_atom": -14.1}, {"order": "parallel spins", "energy_meV_per_magnetic_atom": 0}]}, "structure": {"cell": {"a": 7.313, "c": 6.182}, "sites": [["Fr", "2c", "1/3", "2/3", 0.25], ["Mn", "2a", 0, 0, 0], ["Cl", "6h", 0.8412, 0.6824, 0.25]], "relaxed_in": "r²SCAN+U+rVV10 (U = 1.7 eV on Mn)", "starting_structure": "a guess, made by putting other elements into another crystal's structure, with its cell estimated from like compounds, by learned potentials and a fit to DFT's volumes"}, "ground_state": {"method": "r²SCAN+U+rVV10", "program": "dft", "energy_above_hull_meV_per_atom": 0}, "notes_on_the_results": {"notes": ["By their coarse meshes of k-points, the list's energies can be several meV off.", "Spins are opposed in all of the Mn–Mn pairs at 3.09 Å. The spins form alternating (001) layers, 3.1 Å apart.", "This is the lowest state found from six collinear starts. The list's distances and energies, per Mn, are from rougher runs with fewer k-points, on the structure relaxed from parallel spins. With the two compared states relaxed and with the full k-points, this state lies 29 meV per Mn below parallel spins. The order that is lowest in the list has no final run to set against this one, so the pattern of the opposed spins is in doubt. The list leaves out further states, from −0.6 up."]}}